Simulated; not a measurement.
{"formula": "Na2In2GeSe6", "space_group": "Cc", "property": "an insulator's quasiparticle gap, as photoemission measures it", "method": {"name": "G₀W₀, starting from the crystal as relaxed in r²SCAN+rVV10", "program": "dft", "settings": {"start": "PBE"}, "as_run": ["G₀W₀ from PBE, by the DFT code, on the structure that r²SCAN+rVV10 relaxed in the DFT code, with the screening's full dependence on frequency and without spin–orbit coupling or phonons."], "by_quantity": ["band gap, least direct gap: G₀W₀ from PBE"], "in_general": "One step of many-body perturbation theory corrects a starting functional's band edges for screened exchange and correlation. Excitons, phonons and spin–orbit coupling, which usually lower absorption edges, are left out. Started from r²SCAN it averaged 0.1 eV above 24 simple solids' measured gaps, and started from HSE06 0.3, scattering by 0.2. From r²SCAN, shallow filled d levels left gaps too narrow, by 1.4 eV in CuCl and 0.5 in ZnO, probably partly because our basis is incomplete. The DFT code calculates the quasiparticle levels. Our own scripts extrapolate them in plane waves and k-points, interpolate the corrections onto the crystal's denser bands, and for heavy atoms may estimate spin–orbit coupling from its effect in r²SCAN.", "caveats": ["One step of GW depends on its start. From PBE it usually leaves gaps too narrow, most with shallow filled d levels, or where it more than doubles PBE's gap."]}, "notes": ["G₀W₀ from PBE, by the DFT code, on the structure that r²SCAN+rVV10 relaxed in the DFT code, with the screening's full dependence on frequency and without spin–orbit coupling or phonons."], "structure": {"cell": {"a": 12.725, "b": 8.096, "c": 12.822, "beta": 108.9}, "sites": [["Na", "4a", 0, 0.0763, 0], ["Na", "4a", 0.2184, 0.3052, 0.67], ["In", "4a", 0.0364, 0.4209, 0.3135], ["In", "4a", 0.3513, 0.0644, 0.0087], ["Ge", "4a", 0.2903, 0.226, 0.2551], ["Se", "4a", 0.0185, 0.2758, 0.4854], ["Se", "4a", 0.2103, 0.0038, 0.8112], ["Se", "4a", 0.213, 0.2578, 0.0636], ["Se", "4a", 0.25, 0.4603, 0.3461], ["Se", "4a", 0.4143, 0.2005, 0.6268], ["Se", "4a", 0.4847, 0.235, 0.2999]], "relaxed_in": "r²SCAN+rVV10", "starting_structure": "a measured one from the Crystallography Open Database"}, "values": {"band_gap_by_G₀W₀_from_PBE_in_eV": 2.74, "least_direct_gap_by_G₀W₀_from_PBE_in_eV": 2.74, "excess_of_the_least_direct_gap_over_the_band_gap_by_G₀W₀_from_PBE_in_eV": 0}, "notes_on_the_results": {"notes": ["Band gap by G₀W₀: 2.74 eV, direct, at Γ. Other k-points, in another valley or along a flat band, lie so near an edge in energy that whether the gap is direct is too close to tell. Taken at face value, the valence band is 0.01 eV lower at a point near k = (0, 0.33, 0) than at Γ. Here k is in the reciprocal axes of the conventional cell.", "In PBE, G₀W₀'s two edge states lie 1.50 eV apart. With bare exact exchange in place of PBE's exchange and correlation they would lie 7.8 eV apart, so screening takes back 5.1 eV. The quasiparticles' weights Z are 0.74 at the top and 0.77 at the bottom.", "Convergence: 9 k-points, with the screening and the empty bands cut off at 100 eV, give an unconverged 2.67 eV. Extrapolating the mesh, from 4 and 9 points, changes that by +0.06 eV. Extrapolating the basis, by runs with harder PAW files and cutoffs of up to 260 eV on a coarser mesh, and by a remainder that is fitted to higher cutoffs in small cells, changes it by +0.01 eV. The numerical error is about ±0.07 eV, mostly from the k-mesh.", "Spin–orbit coupling narrows r²SCAN's gap by 0.06 eV."], "on_the_method": {"caveats": ["The numerical error is about ±0.07 eV, mostly from the k-mesh."], "uncertainty_of_the_calculation": {"band gap": "0.07 eV"}}}, "run_times": {"this_calculation": ["G₀W₀@PBE quasiparticle energies with their ground state, 3 runs (22 atoms): from 8.0 min (4 k-points, 1,573 bands, 100 eV screening cutoff) to 47 min (9 k-points, 1,573 bands, 100 eV screening cutoff) on 16 vCPUs (Intel Xeon), summing to 86 min.", "G₀W₀@PBE quasiparticle energies with their ground state, 2 runs (22 atoms, 1 k-point): 1.8 min (1,573 bands, 100 eV screening cutoff) and 13 min (1,696 bands, 105 eV screening cutoff) on 4 vCPUs (AMD EPYC).", "G₀W₀@PBE quasiparticle energies with their ground state (22 atoms, 1 k-point, 6,118 bands, 260 eV screening cutoff): 6.4 min on 60 vCPUs (AMD EPYC).", "r²SCAN+rVV10 single point with band energies (22 atoms, 18 k-points, bands at 3 k-points): 31 s on 16 vCPUs (Intel Xeon).", "r²SCAN single point (22 atoms, 18 k-points): 24 s on 4 vCPUs (AMD EPYC).", "r²SCAN single point (22 atoms, 64 k-points): 25 s on 16 vCPUs (AMD EPYC).", "r²SCAN single point with band energies, 2 runs (22 atoms, 18 k-points): 25 s (bands at 50 k-points) and 25 s (bands at 14 k-points) on 16 vCPUs (AMD EPYC).", "r²SCAN single point with band energies (22 atoms, 18 k-points, bands at 2 k-points): 21 s on 4 vCPUs (AMD EPYC).", "r²SCAN+SOC single point with band energies (22 atoms, 18 k-points, with a search for the band edges over many further k-points): 2.4 min on 16 vCPUs (Intel Xeon).", "Together these used 32 vCPU-hours."]}}